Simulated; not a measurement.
{"material": "amorphous Sm₀.₇Si₀.₃O₁.₆₅ on GaN", "family": "amorphous insulators on GaN and silicon carbide", "design": {"channel": "GaN", "host": "Sm", "guest": "Si", "share": 0.3, "nitrogen": 0}, "what": "one cell of amorphous Sm₀.₇Si₀.₃O₁.₆₅", "formula": "Sm26O61Si11", "method": "Quenched from the melt with the learned potential PET-MAD, which also gave the vibrations, and relaxed with its cell in r²SCAN (our DFT code). The gap with vibrations is from one snapshot, so its difference from the gap at rest is noisy. A gap is at Γ. It passes over one filled level for every 20 anions, and up to as many empty ones that are spread over fewer than ten atoms. The optical permittivity is from r²SCAN in VASP.", "check_against_measurements": {"summary": "Barriers for holes were compared with 18 photoemission values from three groups, mostly of simple oxides on GaN. A change of insulator within one group's values was 0.63 eV off, against 1.03 eV for predicting no change, but among the metal oxides alone it was hardly better than predicting no change. Barriers for electrons failed the same check (1.6 eV off, no better than no change), and oxynitrides, the interface's own dipole and the other properties are unchecked.", "properties": {"barrier for holes": {"bar": "missed, with an error in a change of 0.63 eV, where 0.5 was allowed and predicting no change gives 1.03", "least_change_taken_as_resolved": "0.65 eV"}}, "failed": {"barrier for electrons": "an error in a change of 1.63 eV, against a bar of 0.50 and 1.60 for predicting no change"}}, "known_limit": "Against 12 measured cases on GaN and SiC, ten of this method's conduction edges were within about 0.8 eV, as often high as low. MgO's was about 3 eV too low, and that of an oxide of Al and Ti 1.5 eV too high. So a change in the barrier for electrons between insulators was no better than predicting none. Where our DFT code holds a lanthanide's 4f shell in the core, it uses pslibrary's PAW files with an added f projector. That projector was set by agreement with VASP, so a repeat in VASP isn't wholly independent.", "caveats": ["The learned potential treated Sm as Y. DFT has Sm with its 4f shell in the core, so the edges leave out any 4f levels.", "By our own rule, a cell is partly crystallised if its cations' strongest Bragg peak is over half a perfect crystal's. Glassy ones have 0.15 to 0.4 of it, and some lie between.", "The hybrid's gaps of these glasses can miss those of real films by about 2 eV either way. Silica's is 9.9 eV against a measured 8.9 (Afanas'ev and Stesmans, 2000), and MgO's barriers on GaN are 2.3 eV for holes and 0.1 for electrons, against a measured 1.2 and 2.8 (Supardan and colleagues, 2019)."], "quench_ps": 13.8, "partly_crystallised": false, "density_g_cm3": 5.851, "optical_permittivity_zz": 3.456, "gap_ev": {"r2scan": 4.075, "hse06": 5.063, "dielectric_dependent_pbe0": 6.151, "dielectric_dependent_pbe0_with_vibrations": 6.107}, "cations": {"Si": {"anions_around": 4.0, "median_bond_angstrom": 1.628}, "Sm": {"anions_around": 6.538, "median_bond_angstrom": 2.359}}, "largest_force_left_ev_angstrom": 0.041, "structure_from_learned_potential": {"lattice_angstrom": [[11.167, 0.0, 0.0], [0.0, 11.167, 0.0], [0.0, 0.0, 11.167]], "sites_fractional": [["Si", 0.5305, 0.711, 0.7773], ["Si", 0.3171, 0.0417, 0.5931], ["Si", 0.0321, 0.7556, 0.7182], ["Sm", 0.22, 0.7236, 0.9733], ["Sm", 0.1625, 0.8329, 0.4992], ["O", 0.862, 0.0692, 0.5165], ["O", 0.5088, 0.836, 0.326], ["Sm", 0.959, 0.547, 0.3449], ["O", 0.8526, 0.7361, 0.9775], ["O", 0.4297, 0.179, 0.9203], ["O", 0.3031, 0.3756, 0.9776], ["O", 0.8427, 0.9582, 0.7662], ["O", 0.9897, 0.856, 0.6154], ["Si", 0.7554, 0.9998, 0.4473], ["O", 0.1731, 0.0203, 0.6214], ["O", 0.2299, 0.7338, 0.1872], ["O", 0.5896, 0.3317, 0.547], ["O", 0.2349, 0.5883, 0.8481], ["Sm", 0.1653, 0.3068, 0.5302], ["O", 0.5963, 0.9733, 0.9202], ["Sm", 0.6051, 0.3467, 0.7409], ["O", 0.6061, 0.6418, 0.881], ["Si", 0.1133, 0.7985, 0.2418], ["O", 0.7145, 0.199, 0.7931], ["Sm", 0.1349, 0.3029, 0.186], ["O", 0.0707, 0.8096, 0.8453], ["Sm", 0.3952, 0.9745, 0.8934], ["Sm", 0.8573, 0.2594, 0.9549], ["O", 0.0695, 0.2403, 0.3573], ["O", 0.405, 0.3598, 0.7613], ["O", 0.6041, 0.0948, 0.1289], ["O", 0.0461, 0.6072, 0.0133], ["O", 0.3845, 0.1303, 0.2853], ["O", 0.8016, 0.0427, 0.0196], ["O", 0.7922, 0.2471, 0.1651], ["Sm", 0.4821, 0.7943, 0.517], ["Sm", 0.8911, 0.2395, 0.4113], ["O", 0.8614, 0.6005, 0.5098], ["O", 0.1465, 0.418, 0.6988], ["O", 0.8043, 0.8722, 0.4016], ["Sm", 0.6611, 0.0189, 0.7373], ["O", 0.2053, 0.9833, 0.9199], ["O", 0.0906, 0.4844, 0.4778], ["O", 0.8015, 0.4135, 0.3613], ["Sm", 0.4257, 0.2133, 0.1206], ["Sm", 0.1078, 0.4431, 0.8992], ["Sm", 0.9607, 0.4719, 0.6405], ["Sm", 0.4484, 0.2713, 0.4251], ["O", 0.7302, 0.4895, 0.6909], ["O", 0.4254, 0.7785, 0.8571], ["Si", 0.6816, 0.178, 0.224], ["O", 0.3714, 0.597, 0.0592], ["O", 0.5843, 0.2782, 0.2648], ["O", 0.0668, 0.7184, 0.3546], ["O", 0.0128, 0.8093, 0.1304], ["O", 0.6186, 0.8043, 0.7035], ["Sm", 0.2495, 0.5557, 0.3398], ["Sm", 0.797, 0.7676, 0.5856], ["Sm", 0.3563, 0.9377, 0.2628], ["O", 0.9713, 0.2676, 0.5894], ["O", 0.3395, 0.9411, 0.4869], ["O", 0.9157, 0.6678, 0.7313], ["O", 0.156, 0.9211, 0.3057], ["O", 0.0156, 0.1084, 0.892], ["Si", 0.386, 0.4568, 0.0753], ["Sm", 0.7954, 0.5691, 0.8673], ["Sm", 0.6894, 0.4418, 0.1623], ["Sm", 0.984, 0.0669, 0.6729], ["O", 0.6426, 0.6878, 0.4703], ["O", 0.4164, 0.0115, 0.6964], ["O", 0.7486, 0.4221, 0.9839], ["O", 0.2143, 0.1565, 0.0695], ["O", 0.0247, 0.3175, 0.0325], ["O", 0.5153, 0.3946, 0.062], ["O", 0.1052, 0.4852, 0.2346], ["O", 0.6042, 0.6134, 0.186], ["O", 0.9294, 0.4217, 0.828], ["Sm", 0.2837, 0.5557, 0.6599], ["Si", 0.3439, 0.283, 0.8645], ["Si", 0.9418, 0.6833, 0.0791], ["Sm", 0.6864, 0.5008, 0.5014], ["O", 0.6457, 0.9765, 0.5373], ["O", 0.3265, 0.4173, 0.4648], ["O", 0.3991, 0.8892, 0.0745], ["O", 0.3099, 0.6932, 0.4774], ["O", 0.328, 0.1786, 0.5473], ["O", 0.2134, 0.2179, 0.8398], ["Sm", 0.6828, 0.7598, 0.2851], ["Si", 0.1574, 0.1185, 0.9392], ["O", 0.3336, 0.396, 0.2013], ["Si", 0.6702, 0.989, 0.0435], ["O", 0.4703, 0.6327, 0.6711], ["Sm", 0.9311, 0.9205, 0.9374], ["Sm", 0.5212, 0.7313, 0.0471], ["O", 0.8619, 0.6259, 0.1862], ["O", 0.1398, 0.6931, 0.6457], ["O", 0.6676, 0.8645, 0.1156], ["O", 0.7289, 0.0982, 0.3377]]}, "structure_after_r2scan": {"lattice_angstrom": [[11.536, 0.007, -0.296], [0.007, 11.144, 0.151], [-0.296, 0.151, 11.476]], "sites_fractional": [["Si", 0.5365, 0.7053, 0.7782], ["Si", 0.3126, 0.0372, 0.5807], ["Si", 0.0329, 0.7615, 0.7197], ["Sm", 0.2216, 0.7397, 0.9757], ["Sm", 0.1512, 0.8364, 0.4946], ["O", 0.8411, 0.0778, 0.5331], ["O", 0.4906, 0.8431, 0.3319], ["Sm", 0.9642, 0.5403, 0.3468], ["O", 0.8508, 0.7321, 0.9752], ["O", 0.4355, 0.186, 0.9061], ["O", 0.3144, 0.3757, 0.9714], ["O", 0.8441, 0.9615, 0.7706], ["O", 0.9849, 0.8616, 0.618], ["Si", 0.7442, 0.0027, 0.4597], ["O", 0.1747, 0.03, 0.6124], ["O", 0.2217, 0.7479, 0.1868], ["O", 0.5837, 0.3357, 0.5508], ["O", 0.2329, 0.5962, 0.8559], ["Sm", 0.1729, 0.3035, 0.5387], ["O", 0.5988, 0.9805, 0.9199], ["Sm", 0.5958, 0.362, 0.742], ["O", 0.6066, 0.6257, 0.8804], ["Si", 0.1045, 0.8018, 0.2367], ["O", 0.71, 0.2102, 0.7939], ["Sm", 0.1525, 0.2886, 0.1985], ["O", 0.0652, 0.8187, 0.8437], ["Sm", 0.4003, 0.9746, 0.8786], ["Sm", 0.8619, 0.2555, 0.9609], ["O", 0.0766, 0.2361, 0.3674], ["O", 0.3898, 0.3685, 0.754], ["O", 0.6118, 0.0965, 0.1244], ["O", 0.0462, 0.6105, 0.0109], ["O", 0.3756, 0.1348, 0.2722], ["O", 0.8005, 0.0451, 0.019], ["O", 0.7978, 0.2372, 0.1821], ["Sm", 0.4726, 0.8052, 0.5288], ["Sm", 0.8952, 0.2287, 0.4017], ["O", 0.86, 0.6008, 0.5041], ["O", 0.1432, 0.418, 0.711], ["O", 0.7974, 0.8769, 0.4211], ["Sm", 0.6675, 0.0266, 0.7364], ["O", 0.2132, 0.9779, 0.9163], ["O", 0.1019, 0.4917, 0.4888], ["O", 0.8062, 0.4078, 0.3639], ["Sm", 0.4343, 0.2155, 0.1099], ["Sm", 0.1095, 0.4436, 0.9089], ["Sm", 0.9606, 0.4637, 0.6415], ["Sm", 0.4491, 0.2657, 0.4168], ["O", 0.7303, 0.5007, 0.6839], ["O", 0.4397, 0.7758, 0.8521], ["Si", 0.6833, 0.1737, 0.2265], ["O", 0.368, 0.6014, 0.0655], ["O", 0.5891, 0.2734, 0.2593], ["O", 0.0685, 0.717, 0.3463], ["O", 0.0012, 0.8017, 0.1304], ["O", 0.6236, 0.7992, 0.7123], ["Sm", 0.2535, 0.5621, 0.3405], ["Sm", 0.7914, 0.7601, 0.595], ["Sm", 0.3386, 0.9376, 0.2472], ["O", 0.9773, 0.2631, 0.5854], ["O", 0.3213, 0.9477, 0.4703], ["O", 0.928, 0.6637, 0.7317], ["O", 0.1372, 0.9291, 0.2912], ["O", 0.0267, 0.1063, 0.8959], ["Si", 0.3889, 0.4604, 0.0732], ["Sm", 0.8003, 0.5651, 0.8648], ["Sm", 0.7015, 0.4447, 0.1638], ["Sm", 0.9889, 0.0676, 0.6781], ["O", 0.6321, 0.6926, 0.4796], ["O", 0.4087, 0.9814, 0.6774], ["O", 0.7511, 0.4162, 0.9844], ["O", 0.2264, 0.1487, 0.063], ["O", 0.0328, 0.3106, 0.0444], ["O", 0.5185, 0.4104, 0.0626], ["O", 0.1116, 0.4759, 0.2429], ["O", 0.6127, 0.616, 0.2025], ["O", 0.9294, 0.4118, 0.8319], ["Sm", 0.2782, 0.5628, 0.672], ["Si", 0.3425, 0.2878, 0.8579], ["Si", 0.9415, 0.6738, 0.0744], ["Sm", 0.6848, 0.4993, 0.4904], ["O", 0.6336, 0.9788, 0.5364], ["O", 0.3241, 0.4065, 0.4481], ["O", 0.3973, 0.8767, 0.0623], ["O", 0.3006, 0.6984, 0.4879], ["O", 0.3401, 0.1751, 0.5484], ["O", 0.2181, 0.2143, 0.8398], ["Sm", 0.6629, 0.7782, 0.2994], ["Si", 0.1669, 0.1127, 0.9368], ["O", 0.3406, 0.3935, 0.191], ["Si", 0.6733, 0.993, 0.0419], ["O", 0.4709, 0.6308, 0.6756], ["Sm", 0.9309, 0.9199, 0.9442], ["Sm", 0.5284, 0.7246, 0.042], ["O", 0.8714, 0.5969, 0.1682], ["O", 0.1414, 0.7089, 0.6553], ["O", 0.6686, 0.868, 0.1149], ["O", 0.7198, 0.088, 0.3402]]}, "run_times": ["r²SCAN and HSE06 on the channel's crystal in our DFT code (4 atoms): 11 s on 16 vCPUs (Intel Xeon).", "melt, quench and vibrations of the glass with PET-MAD, 6 runs (98 atoms): 965 to 2,039 s each on 4 vCPUs (AMD EPYC, Intel Xeon).", "r²SCAN relaxation of the glass in our DFT code, 6 runs (98 atoms): 148 to 1,023 s each on 16 vCPUs (Intel Xeon).", "levels of the glass in our DFT code, once with HSE06 and twice with dielectric-dependent PBE0, 6 runs (98 atoms): 251 to 638 s each on 16 vCPUs (Intel Xeon).", "melt and quench of the insulator on the channel with PET-MAD, 10 runs (283 atoms): 1,147 to 3,467 s each on 16 vCPUs (AMD EPYC).", "r²SCAN relaxation of the stack in our DFT code, 10 runs (373 atoms): 385 to 1,475 s each on 16 vCPUs (AMD EPYC, Intel Xeon)."]}